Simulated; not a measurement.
{"formula": "CsTlI4", "space_group": "P2_1/c", "property": "spin–orbit splittings at the band edges", "method": {"name": "r²SCAN with spin–orbit coupling", "program": "dft", "known_error": "In our tests on 11 semiconductors with no atom heavier than tellurium, r²SCAN's split-off energies were typically 5% under the measured ones (in Carrier and Wei, arXiv:cond-mat/0403409), while its gaps are usually too narrow, and its spin splittings have had only one test against measurement (Sakano et al., arXiv:1205.3005)."}, "notes": ["The bands, and so the gap, were made self-consistent with spin–orbit coupling, with no atom moved.", "The crystal has an inversion, which with time reversal keeps every level twofold, so no band's spins are split.", "Coordinates of k are in the reciprocal axes of the conventional cell.", "The remaining notes are on the crystal's structure and ground state.", "The gap of a halide in r²SCAN+rVV10 is typically 25 to 35% too narrow, by our tests.", "With spin–orbit coupling a gap in r²SCAN+rVV10 is usually too narrow, so it needn't be nearer the real one than the gap without."], "caution": "The crystal's structure or ground state is in some doubt; see the notes after the results.", "structure": {"cell": {"a": 7.224, "b": 18.66, "c": 8.445, "beta": 104.43}, "sites": [["Cs", "4e", 0.1898, 0.1322, 0.2902], ["Tl", "4e", 0.1876, 0.6276, 0.7965], ["I", "4e", 0.209, 0.1564, 0.7931], ["I", "4e", 0.2758, 0.5459, 0.0857], ["I", "4e", 0.2768, 0.5441, 0.5521], ["I", "4e", 0.3492, 0.7367, 0.3635]], "relaxed_in": "r²SCAN+rVV10", "starting_structure": "a calculated one from the Materials Project"}, "values": {"r²SCAN_gap_without_the_coupling_eV": 1.4, "r²SCAN_gap_with_the_coupling_eV": 1.27, "valence_top_at": "Γ", "conduction_bottom_at": "zone-boundary point k = (0.5, 0, 0)", "valence_spin_splitting_meV": 0, "valence_spin_splitting_coefficient_α_eV_Å": 0, "conduction_spin_splitting_meV": 0, "conduction_spin_splitting_coefficient_α_eV_Å": 0}, "ground_state": {"method": "r²SCAN+rVV10", "program": "dft", "energy_above_hull_meV_per_atom": 24, "magnetic_order": "none"}, "notes_on_the_results": {"notes": ["Without the coupling, neither edge is a threefold level that lies clear of the other bands, so no split-off energy is given.", "The remaining notes are on the crystal's structure and ground state.", "The ground state's band edges weren't searched for again with spin–orbit coupling, so its gap with that may be too wide."]}, "run_times": {"this_property": ["r²SCAN single point, 2 runs (24 atoms): 78 s (10 k-points) and 1.9 min (40 k-points) on 4 vCPUs.", "r²SCAN single point with band energies, 2 runs (24 atoms, 10 k-points): 69 s (bands at 31 k-points) and 2.0 min (bands at 43 k-points) on 4 vCPUs (Intel Xeon 6975P-C).", "r²SCAN+SOC single point with band energies (24 atoms, 10 k-points, with a search for the band edges over many further k-points): 62 s on 16 vCPUs (AMD EPYC).", "Together these used 42 vCPU-minutes."]}}